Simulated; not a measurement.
{"formula": "Ag2CuAuF6", "space_group": "P-1", "property": "altermagnetism and spin splitting", "method": {"name": "r²SCAN", "program": "our DFT code", "known_error": "Its classing of a given order agreed with a second analysis for all 137 antiferromagnets in our tests, so it is as sure as the calculated order and structure."}, "notes": ["The values leave out spin–orbit coupling.", "The remaining notes are on the crystal's structure and ground state.", "r²SCAN can choose the wrong magnetic order, or give one to a crystal that really has none."], "caution": "The crystal's structure or ground state is in some doubt; see the notes after the results.", "values": {"is_altermagnet": false, "largest_spin_moment_within_a_sphere_μB": 0.72}, "structure": {"cell": {"a": 5.114, "b": 5.665, "c": 5.63, "alpha": 116.84, "beta": 89.62, "gamma": 108.71}, "sites": [["Ag", "2i", 0.3011, 0.4908, 0.7092], ["Cu", "1a", 0, 0, 0], ["Au", "1f", 0.5, 0, 0.5], ["F", "2i", 0.1156, 0.8016, 0.5841], ["F", "2i", 0.2548, 0.3573, 0.0796], ["F", "2i", 0.2859, 0.9154, 0.1352]], "relaxed_in": "r²SCAN", "starting_structure": "a calculated one from the Alexandria database"}, "ground_state": {"method": "r²SCAN", "program": "our DFT code", "energy_above_hull_meV_per_atom": 68, "magnetic_order": "antiferromagnetic"}, "repeats": [{"of": "an analysis of altermagnetism", "report": ["VASP calculated it again in r²SCAN, from its magnetic order and with no atom moved. The largest moment in an atom's sphere is 0.72 μB, where it was 0.72.", "Spin symmetry: it isn't an altermagnet, since a translation takes one spin's atoms to the other's, which makes the two spins' bands the same at every k-point. None of the orders that the ground state searched is one.", "VASP made no search of its own for magnetic orders."], "run_times": {"this_calculation": ["VASP, r²SCAN single point, 2 runs (20 atoms, spin-polarised): 6.0 min (18 k-points, light settings) and 10 min (72 k-points) on 16 vCPUs."]}}], "notes_on_the_results": {"notes": ["In the calculated order, spins are parallel out to 3.79 Å, and opposed in all of the Au–Cu pairs at 3.82 Å and in none at 4.79 Å. The real crystal's pattern can be another.", "It isn't an altermagnet, since a translation takes one spin's atoms to the other's, which makes the two spins' bands the same at every k-point. None of the orders that were searched is one.", "The remaining notes are on the crystal's structure and ground state.", "Without a U, the gap in r²SCAN of a compound with moments on an open d shell can be several times too narrow."]}}